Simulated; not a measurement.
{"formula": "Ba3Sr4Ca", "space_group": "Immm", "property": "relaxed structure and formation energy", "method": {"name": "r²SCAN", "program": "dft", "known_error": "On alloys and other crystals with few anions or none in our tests, it missed measured formation enthalpies by 0.05 eV per atom and volumes by 1.5% on average. Its competing phases and elements may have used any of our builds. Put on one zero, their energies agreed within 0.13 meV per atom in nine of ten, but about one magnetic run in fifty ended in another state."}, "notes": ["A learned potential took the relaxation's first steps, and DFT finished it. No distortion of lower symmetry was looked for, except any that an order of spins or orbitals brings, so the crystal may be unstable against one.", "The hull is built from a list of measured and predicted phases of these elements, in the same method. Most of those were relaxed by a learned potential and then loosely by DFT, which in a few left the potential's cell as it was.", "The states at the Fermi level are averaged over about 0.1 eV.", "A label such as Ba1 counts that element's sites, in the structure's order.", "The formation energy is relative to bcc Ba, fcc Sr (ferromagnetic in r²SCAN, unlike the real metal; the moments lower that metal by about 8 meV per Sr atom) and fcc Ca."], "caution": "Some of these results are doubtful; see the notes after them.", "structure": {"cell": {"a": 4.121, "b": 8.077, "c": 28.607}, "sites": [["Ba", "2a", 0, 0, 0], ["Ba", "4j", 0.5, 0, 0.2577], ["Sr", "8l", 0, 0.2488, 0.3773], ["Ca", "2c", 0.5, 0.5, 0]], "relaxed_in": "r²SCAN", "before_relaxation": {"source": "a calculated one from the Alexandria database", "space_group": "Immm", "cell": {"a": 4.084, "b": 8.031, "c": 27.748}, "sites": [["Ba", "2a", 0, 0, 0], ["Ba", "4j", 0.5, 0, 0.2565], ["Sr", "8l", 0, 0.2494, 0.3778], ["Ca", "2c", 0.5, 0.5, 0]]}}, "values": {"formation_energy_eV_per_atom": 0.065, "energy_above_hull_meV_per_atom": 80, "cohesive_energy_eV_per_atom": 1.86, "band_gap_eV": 0.0, "states_at_fermi_level_per_eV_per_atom": 0.52, "unenhanced_sommerfeld_coefficient_mJ_per_K2_per_mol_of_atoms": 1.22, "density_g_per_cm3": 2.8, "volume_Å3_per_atom": 59.51, "magnetic_order": "antiferromagnetic", "kind_of_order_is_decided_in_this_method": true, "net_moment_μB_per_formula_unit": 0.0, "dimensions_of_bonding": 3, "is_polar": false, "nearest_neighbours_Å": {"Sr–Sr": 4.02, "Sr–Ca": 4.04, "Ba–Ba": 4.12}, "neighbours": {"Ba1": "2 Ba at 4.12 Å (180° apart), 4 Ca at 4.53 Å and 8 Sr at 4.55 Å", "Ba2": "6 Ba (2 at 4.12 and 4 at 4.55 Å) and 6 Sr (2 at 4.36 and 4 at 4.47 Å)", "Sr": "4 Sr (1 at 4.02, 1 at 4.06 and 2 at 4.12 Å), 1 Ca at 4.04 Å and 5 Ba (1 at 4.36, 2 at 4.47 and 2 at 4.55 Å)", "Ca": "4 Sr at 4.04 Å, 2 Ca at 4.12 Å and 4 Ba at 4.53 Å"}, "lowest_mixture_of_other_formulas": [{"formula": "BaSr", "space_group": "C2/m", "share_of_atoms": 0.455, "formation_energy_eV_per_atom": -0.016, "structure_is_by_analogy": true}, {"formula": "Sr2Ca", "space_group": "P-3m1", "share_of_atoms": 0.375, "formation_energy_eV_per_atom": -0.01, "structure_is_from": "our own calculations"}, {"formula": "Ba13Sr2", "space_group": "P-1", "share_of_atoms": 0.171, "formation_energy_eV_per_atom": -0.022, "structure_is_from": "Alexandria"}], "energy_above_that_mixture_meV_per_atom": 80}, "notes_on_the_results": {"notes": ["Another structure of this formula, one from Alexandria in space group C2/m, lies 64 meV per atom below the crystal. That structure has a formation energy of 0.001 eV per atom and 57.9 Å³ per atom, and is listed with 8 atoms in its primitive cell. On its own mesh of k-points, that structure's gap is zero in r²SCAN.", "DFT often gives a metal weak moments that the real one lacks, so this one's may not be real."]}, "run_times": {"relaxation_and_ground_state": ["The learned potential PET-MAD, first guess at the structure, which DFT may not use (8 atoms): 12 s on 4 vCPUs (AMD EPYC).", "r²SCAN single point, 6 runs (8 atoms): from 14 s (80 k-points, light settings) to 99 s (80 k-points, spin-polarised, light settings) on 4 vCPUs (Intel Xeon), summing to 6.9 min.", "r²SCAN single point, 6 runs (16 atoms, spin-polarised, light settings): from 24 s (40 k-points) to 1.8 min (60 k-points) on 16 vCPUs (Intel Xeon), summing to 5.5 min.", "r²SCAN relaxation, 4 runs (spin-polarised): from 72 s (8 atoms, 96 k-points, 7 steps) to 1.9 min (8 atoms, 192 k-points, 5 steps) on 16 vCPUs (Intel Xeon), summing to 5.8 min.", "r²SCAN single point with band energies (16 atoms, 100 k-points, bands at 66 k-points, spin-polarised): 2.7 min on 16 vCPUs (Intel Xeon).", "Together these used 4.2 vCPU-hours."]}}